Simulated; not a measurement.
{"formula": "Ag2InGaO4", "space_group": "P-3m1", "property": "orbital make-up of the electronic states", "method": {"name": "r²SCAN, with Löwdin's projections of the states", "program": "our DFT code", "known_error": "In our tests on 61 crystals, our DFT code and VASP agreed within 0.05 eV on a centre and 1 point on a share nine times in ten, but another choice of orbitals often changes a share by 10 to 60% of itself, and typically moves a centre by 0.1 eV, or by 0.3 for an early metal's d and 0.7 for a metal's p."}, "notes": ["Our DFT code projects the states on free atoms' orbitals, made orthogonal by Löwdin's method, and our own script averages over energy, so counts and shares are approximate.", "A shell's centre is the mean energy of the middle 80% of its filled states, over all its element's atoms, and its marks are the means around their 10% and 90% points. Its count includes its share of the bonds, so a formally empty shell has one too.", "What a shell has below the lowest energy that is counted, as in the 2s bands of N, O and F, is left out, so its count can be short.", "Energies are from the valence-band top, and states are counted down to −12 eV, or −17 for In 5s and Ga 4s. A shell may have gaps between its marks, so its centre is a mean and needn't be a level. Weight in a distant band can pull a mark far out, and the centre too.", "The shares of the highest filled and the lowest empty state are means over any states that are degenerate with them. Those within 0.3 eV can differ, since a flatter band nearby can outweigh that state.", "These states are calculated without spin–orbit coupling, which would split In 5p.", "The remaining notes are on the crystal's structure and ground state.", "r²SCAN puts Cu's and Ag's filled d levels too high, so such a compound's gap is typically 0.8 to 1.5 eV too narrow, and can close."], "caution": "Some of these results are doubtful; see the notes after them.", "values": {"filled_shells": {"Ag 4d": {"electrons_per_atom": 9.7, "centre_eV": -2.96, "lower_mark_eV": -4.4, "upper_mark_eV": -1.3}, "In 5s": {"electrons_per_atom": 0.5, "centre_eV": -5.66, "lower_mark_eV": -6.4, "upper_mark_eV": -3.1}, "In 5p": {"electrons_per_atom": 0.7, "centre_eV": -4.04, "lower_mark_eV": -5.9, "upper_mark_eV": -1.9}, "Ga 4s": {"electrons_per_atom": 0.6, "centre_eV": -6.34, "lower_mark_eV": -7.0, "upper_mark_eV": -3.6}, "Ga 4p": {"electrons_per_atom": 0.8, "centre_eV": -4.25, "lower_mark_eV": -5.8, "upper_mark_eV": -2.1}, "O 2p": {"electrons_per_atom": 5.0, "centre_eV": -3.35, "lower_mark_eV": -6.0, "upper_mark_eV": -1.2}}, "shares_within_0.3_eV_of_the_valence_band_top_percent": {"Ag 4d": 50, "O 2p": 38, "the rest": 11}, "shares_within_0.3_eV_of_the_conduction_band_bottom_percent": {"Ag 4d": 19, "In 5s": 12, "Ga 4s": 8, "O 2p": 7, "In 5p": 1, "Ga 4p": 1, "the rest": 53}, "shares_of_the_highest_filled_state_percent": {"Ag 4d": 51, "O 2p": 37, "the rest": 11}, "shares_of_the_lowest_empty_state_percent": {"Ag 4d": 21, "In 5s": 13, "Ga 4s": 9, "O 2p": 2, "the rest": 55}}, "structure": {"cell": {"a": 3.129, "c": 12.581}, "sites": [["Ag", "2d", "1/3", "2/3", 0.2575], ["In", "1a", 0, 0, 0], ["Ga", "1b", 0, 0, 0.5], ["O", "2d", "1/3", "2/3", 0.0915], ["O", "2d", "1/3", "2/3", 0.4242]], "relaxed_in": "r²SCAN", "starting_structure": "a calculated one from the Open Quantum Materials Database"}, "ground_state": {"method": "r²SCAN", "program": "our DFT code", "energy_above_hull_meV_per_atom": 49, "magnetic_order": "none"}, "notes_on_the_results": {"notes": ["The rest of the states lies in shells that aren't named, such as most elements' outer s, or in no orbital, as between the atoms. At the conduction-band bottom it is so large that the named shells are a poor description. Most metals' empty p shells aren't projected on, so their neighbours' counts and shares take in part of that weight."]}, "run_times": {"this_property": ["Our DFT code, r²SCAN single point with density of states (8 atoms, 363 k-points, 2,000-point k-mesh for the density of states): 7 s on 16 vCPUs (AMD EPYC)."]}}